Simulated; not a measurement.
{"formula": "Sb2Se3", "space_group": "Pnma", "property": "point defect", "of": {"defect": "C on Sb's site", "site": ["Sb", "4c", 0.3552, 0.25, 0.9615]}, "method": {"name": "DD-RSH-CAM supercell at one k-point, with the atoms relaxed from where r²SCAN+rVV10 left them after a search in PBEsol, and corrected for its size, with r²SCAN+rVV10's changes of energy in a larger supercell of 120 atoms", "program": "VASP 6.6.1, with our DFT code for the band gap and the permittivities, and pydefect 0.10.1 for the correction", "known_error": "This sort of defect wasn't checked systematically, but donors' levels deeper than 0.1 eV were 0.4 eV from measured ones on average, and anion vacancies' 0.2 eV; those tests had no larger supercell and no relaxation in the hybrid. This method failed a later check on impurities of many sorts, though it would have passed without the cases in Ge. It missed 6 of 24 measured levels, and we allowed at most a fifth. With each missed one put at a band edge, it was off by 19% of the gap on average, and a guess of mid-gap by 28%. That leaves out 82 more, which it hadn't settled or hadn't been run for. Of the 17 in hosts other than Ge it missed 3, and was off by 14%, against that guess's 25%."}, "notes": ["Only the nearest neighbours are listed, so longer bonds may be left out. An element's sites are numbered in the order in which the structure lists them.", "The remaining notes are on the crystal's structure and ground state.", "Without spin–orbit coupling, a narrow gap in r²SCAN+rVV10 of a compound of Sb, Te, Hg or Tl can be too wide as well as too narrow."], "caution": "Some of these results are doubtful; see the notes after them.", "structure": {"cell": {"a": 12.011, "b": 3.989, "c": 11.603}, "sites": [["Sb", "4c", 0.0302, 0.25, 0.1709], ["Sb", "4c", 0.3552, 0.25, 0.9615], ["Se", "4c", 0.0531, 0.25, 0.6287], ["Se", "4c", 0.2104, 0.25, 0.306], ["Se", "4c", 0.3721, 0.25, 0.5542]], "relaxed_in": "r²SCAN+rVV10", "starting_structure": "a measured one from the Crystallography Open Database"}, "values": {"host_band_gap_eV": 1.38, "stable_charges": [1, 0, -1], "transition_levels": [{"charges": "+1/0", "above_valence_band_eV": 0.97, "below_conduction_band_eV": 0.41}, {"charges": "0/-1", "above_valence_band_eV": 1.3, "below_conduction_band_eV": 0.09}]}, "ground_state": {"method": "r²SCAN+rVV10", "program": "our DFT code", "energy_above_hull_meV_per_atom": 0, "magnetic_order": "none"}, "notes_on_the_results": {"notes": ["Charges from +1 to −1 were calculated, in a supercell of 60 atoms whose images lie 11.6 Å apart. There, at one mean-value k-point, away from Γ, VASP relaxed 37 defect structures with PBEsol, and then, with r²SCAN+rVV10, the best at each charge that the defect held. A relaxation stops, often at its first step in the second functional, once it is predicted to gain under 4 meV more in the first or 8 meV in the second, and that gain is counted. One that runs out of steps may have up to 50 meV left. The size correction (after Kumagai and Oba) uses a static permittivity of 13 to 111 by axis. Each of two sites of Sb had its own search through the charges. The numbers here are for the site Sb2, on which the defect costs least in r²SCAN+rVV10, to within 0.05 eV, at a charge of 0.", "VASP then relaxed the perfect cell and three of the defect's structures in DD-RSH-CAM, on the same lattice but without dispersion forces. The perfect cell's atoms moved by up to 0.07 Å, which gained 0.54 eV, and the defect's structures were given the same moves beforehand. The valence-band top is the perfect cell's highest level, moved by r²SCAN's step from its k-point to the true top. The gap of 1.38 eV is DD-RSH-CAM's by our DFT code on r²SCAN's structure, plus the 0.04 eV by which relaxing widened it at the cell's k-point. These values leave out spin–orbit coupling, which narrows the ground state's gap by 0.08 eV. DD-RSH-CAM's share of exact exchange falls from 100% at short range to 7% at long range, which is the inverse of the crystal's electronic permittivity, and is half way between at 0.4 Å.", "With r²SCAN+rVV10, VASP also relaxed the states that are stable or nearly so in a larger supercell, of 120 atoms whose images lie 16.7 Å apart, and corrected them likewise. That changed their energies by −0.14 eV at +1, −0.11 eV at 0 and −0.11 eV at −1. DD-RSH-CAM wasn't run in that cell, and its energies at those charges are given the same changes.", "As the Fermi level rises through the gap, the defect's charge goes from +1 to 0, then −1. (+1/0) lies 0.97 eV above the valence-band top and 0.41 eV below the conduction-band bottom. (0/−1) lies 1.30 eV above the valence-band top and 0.09 eV below the conduction-band bottom.", "Counting from the valence-band top, the study from r²SCAN+rVV10's energies, in HSE06's gap of 1.4 eV, has (+1/0) at 0.94 eV; (0/−1) at 1.25 eV. That puts (+1/0) 0.47 eV and (0/−1) 0.16 eV below HSE06's conduction-band bottom.", "At a charge of −1, it has 3 Se at 1.89 to 1.92 Å, where Sb had 5 Se at 2.54 to 2.96 Å (of which 2 Se are now 3.52 Å away), and lies 0.9 Å off the site. At a charge of 0, with one unpaired electron and 55% of the atoms' spin on one C, it has 3 Se at 1.88 Å, where Sb had 5 Se at 2.54 to 2.96 Å (of which 2 Se are now 3.74 Å away), and lies 1.2 Å off the site. At a charge of +1, it has 3 Se at 1.82 to 1.86 Å, where Sb had 5 Se at 2.54 to 2.96 Å (of which 2 Se are now 3.90 Å away), and lies 1.4 Å off the site.", "The defect's own relaxation in DD-RSH-CAM gained 0.04 eV at +1, 0.04 eV at 0 and 0.05 eV at −1.", "The levels on the other site are only for information, and are from r²SCAN+rVV10's energies in the first supercell, counted from HSE06's valence-band top. On Sb1 it costs 0.03 eV less in mid-gap, and has (+1/−1) at 1.03 eV.", "The level (0/−1) lies so near the conduction-band bottom that the charge −1 may not be stable.", "The functionals r²SCAN+rVV10, HSE06 and DD-RSH-CAM agree that this defect can turn positive (a donor level) or negative (an acceptor level), and that it is stable at a charge of +1, 0 and −1. A level counts here however deep it is, and needn't dope the crystal. Of the levels that can be compared, (0/−1) differs most: r²SCAN+rVV10, HSE06 and DD-RSH-CAM put it 89%, 91% and 94% of the way up their gaps, and differ by 5% of the gap. These results aren't independent: each hybrid starts from r²SCAN+rVV10's structures and spins and tries no other charge, and r²SCAN+rVV10 takes HSE06's band edges.", "Across a series of dopants on Sb's site in this crystal, r²SCAN+rVV10, HSE06 and DD-RSH-CAM mostly agree on the trend of the levels that all three give as values. Among 8 dopants, 13 pairs of those levels have the same charges and lie at least 5% of the gap apart in some functional, and all three put 12 of these pairs in the same order. That leaves out any level that one of them doesn't settle, on which they may agree less. On whether a dopant can turn positive, negative, both or neither anywhere in the gap, they agree for 10 of the 10 whose stable charges all three give."]}, "run_times": {"this_property": ["Our DFT code, r²SCAN DFPT permittivity and Born charges with their ground state (20 atoms, 40 k-points, 240-point k-mesh for the density and further k-points of its own for the field's response): 6.2 min on 16 vCPUs (AMD EPYC).", "Our DFT code, RPA@r²SCAN dielectric matrix at one q-point with its ground state (20 atoms, 2 k-points, 2,319 empty bands, 100 eV screening cutoff): 1.7 min on 16 vCPUs (AMD EPYC).", "Our DFT code, DD-RSH-CAM single point (20 atoms, 32 k-points): 3.4 min on 32 vCPUs (AMD EPYC).", "Our DFT code, DD-RSH-CAM's screened stand-in single point with band energies (20 atoms, 32 k-points, bands at 4 k-points): 4.3 min on 32 vCPUs (AMD EPYC).", "Our DFT code, r²SCAN single point (20 atoms, 20 k-points): 16 s on 4 vCPUs (AMD EPYC).", "Our DFT code, r²SCAN single point (20 atoms, 84 k-points): 13 s on 16 vCPUs (AMD EPYC).", "Our DFT code, r²SCAN single point with band energies, 3 runs (20 atoms, 20 k-points): from 10 s (bands at 41 k-points) to 18 s (bands at 59 k-points) on 16 vCPUs (AMD EPYC), summing to 44 s.", "Our DFT code, r²SCAN single point with band energies (20 atoms, 32 k-points, bands at 4 k-points): 24 s on 4 vCPUs (AMD EPYC).", "Our DFT code, HSE06 single point with band energies (20 atoms, 32 k-points, bands at 4 k-points): 4.3 min on 32 vCPUs (AMD EPYC).", "Our DFT code, r²SCAN DFPT Γ-point phonons, permittivity and Born charges with their ground state (20 atoms, 40 k-points, 240-point k-mesh for the density and further k-points of its own for the field's response): 8.1 min on 16 vCPUs (AMD EPYC).", "Our DFT code, r²SCAN DFPT Γ-point phonons with their ground state (20 atoms, 162 k-points): 3.9 min on 16 vCPUs (AMD EPYC).", "pydefect, finite-size charge corrections, 39 runs: 2 to 4 s each on 4 vCPUs, summing to 1.9 min.", "Its runs, timed or not, include those on the perfect crystal, and the semilocal search for the defect's structures."]}}